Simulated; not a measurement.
{"formula": "V5NiPd4", "space_group": "P4/mmm", "property": "electric field gradients and quadrupole couplings", "method": {"name": "r²SCAN", "program": "our DFT code", "known_error": "In our tests on 74 crystals, none a known magnet or with a U, 83 quadrupole couplings lay typically 10% from the measured ones, but small ones can be far off, and in four salts with nearly degenerate d orbitals Fe's Mössbauer splittings were mostly 1.6 to 3 times too large."}, "notes": ["The gradients are for atoms at rest. Vzz is the tensor's principal value of largest size. A coupling is the size of eQVzz/h, for the isotope's tabulated quadrupole moment Q (Stone, IAEA, INDC(NDS)-0833, 2021). A site's number counts its element's sites in the structure's order.", "The gradient at Ni is less sure than the known error says. In our repeats of gradients over 0.3 × 10²¹ V/m² that passed our other checks, our DFT code's and VASP's sizes differed by over a quarter at 17 of 48 sites of Ni and 12 of 44 of Ir, against 4% of all others.", "The gradients are those of the magnetic state, whose order, uneven filling of the orbitals or slight distortion can give a site a gradient or an asymmetry that the structure's symmetry forbids. Where it makes a site's atoms differ, the largest is given. An NQR line leaves out the hyperfine field of that order, which would split it.", "The remaining notes are on the crystal's structure and ground state.", "r²SCAN can give a metal moments that are too large, or that the real one lacks, and can choose the wrong order."], "caution": "Some of these results are doubtful; see the notes after them.", "structure": {"cell": {"a": 2.688, "c": 19.038}, "sites": [["V", "1a", 0, 0, 0], ["V", "2g", 0, 0, 0.2051], ["V", "2g", 0, 0, 0.4105], ["Ni", "1d", 0.5, 0.5, 0.5], ["Pd", "2h", 0.5, 0.5, 0.1026], ["Pd", "2h", 0.5, 0.5, 0.3068]], "relaxed_in": "r²SCAN", "starting_structure": "a calculated one from the Alexandria database"}, "values": {"sites": {"V1": {"Vzz_1e21_V_per_m2": 1.53, "asymmetry": 0.0, "Vzz_axis": "along c", "isotope": "51V", "quadrupole_coupling_size_MHz": 1.92, "highest_NQR_line_MHz": 0.412}, "V2": {"Vzz_1e21_V_per_m2": 1.67, "asymmetry": 0.0, "Vzz_axis": "along c", "isotope": "51V", "quadrupole_coupling_size_MHz": 2.11, "highest_NQR_line_MHz": 0.451}, "V3": {"Vzz_1e21_V_per_m2": 2.51, "asymmetry": 0.0, "Vzz_axis": "along c", "isotope": "51V", "quadrupole_coupling_size_MHz": 3.15, "highest_NQR_line_MHz": 0.675}, "Ni": {"Vzz_1e21_V_per_m2": 0.54, "asymmetry": 0.0, "isotope": "61Ni", "quadrupole_coupling_size_MHz": 2.13, "highest_NQR_line_MHz": 1.07}, "Pd1": {"Vzz_1e21_V_per_m2": 2.36, "asymmetry": 0.0, "isotope": "105Pd", "quadrupole_coupling_size_MHz": 37.7, "highest_NQR_line_MHz": 11.3}, "Pd2": {"Vzz_1e21_V_per_m2": 2.89, "asymmetry": 0.0, "isotope": "105Pd", "quadrupole_coupling_size_MHz": 46.1, "highest_NQR_line_MHz": 13.8}}}, "ground_state": {"method": "r²SCAN", "program": "our DFT code", "energy_above_hull_meV_per_atom": 56, "magnetic_order": "antiferromagnetic"}, "notes_on_the_results": {"notes": ["By Löwdin's projections, V1's d orbitals hold 3.87 electrons, and dxy + dx²−y² − (dxz + dyz)/2 − dz² is +0.24, with z along the axis of Vzz; V2's d orbitals hold 3.87 electrons, and dxy + dx²−y² − (dxz + dyz)/2 − dz² is +0.25, with z along the axis of Vzz; V3's d orbitals hold 3.92 electrons, and dxy + dx²−y² − (dxz + dyz)/2 − dz² is +0.27, with z along the axis of Vzz. These counts move charge from anions to cations, so they compare only between sites with like neighbours, and to about 0.03 electron. A positive imbalance makes Vzz more positive, but uneven p orbitals, which aren't counted, often outweigh it.", "The gradient at Pd1 and Pd2 is what is left of large parts that cancel. In our repeats of gradients over 0.3 × 10²¹ V/m² that passed our other checks, our DFT code's and VASP's sizes differed by over a quarter at 3 of 36 sites of Pd and 12 of 55 of Pt.", "At Ni, Pd1 and Pd2, a coarser mesh of k-points may change the gradient by up to a quarter, or by 0.04 × 10²¹ V/m² where it is small."]}, "run_times": {"this_property": ["Our DFT code, r²SCAN single point with electric field gradients, 2 runs (20 atoms, spin-polarised): 25 s (324 k-points) and 78 s (676 k-points) on 16 vCPUs.", "Our DFT code, r²SCAN single point (20 atoms, 392 k-points, spin-polarised): 42 s on 16 vCPUs (AMD EPYC).", "Together these used 39 vCPU-minutes."]}}